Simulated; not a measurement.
{"formula": "Ca8AgSn2", "space_group": "C2/m", "property": "optical response and colour of a metal", "method": {"name": "r²SCAN", "program": "dft", "known_error": "In our tests on 21 metals, its reflectance near 633 nm missed the measured one by 4 percentage points in the median, but by 19 to 28 in copper, TiN and AuAl₂, and in an earlier test by 38 in VN."}, "notes": ["The spectrum is that of independent particles, without local fields or spin–orbit coupling. The free electrons' damping isn't calculated, but taken as 0.1 eV. The transitions between bands are smeared by 0.1 eV, and their lifetimes, which would smooth peaks and dips, are left out.", "A reflectance is a flat surface's at normal incidence, and the colour is that of its mirror reflection in daylight. They and ε are means over polarisations. The film is free-standing and has that mean ε, and the sunlight is AM1.5G. The sphere is far smaller than the wavelength, and a value for a range is a mean over photon energy. The dip is the lowest clear local minimum from 390 to 750 nm, and its place is only rough.", "The lowest plasmon is taken as the first energy at which ε₁ rises through zero with an ε₂ under 2, or under 5 if that zero is sharp. The strongest peak of energy loss can lie far higher. Over 8 eV ε₁ often grazes zero, so the plasmon can be many eV wide, and another zero could have counted. Its energy hasn't been tested against measurement."], "structure": {"cell": {"a": 19.207, "b": 5.295, "c": 7.413, "beta": 108.22}, "sites": [["Ca", "4i", 0.0959, 0, 0.4365], ["Ca", "4i", 0.1568, 0, 0.9493], ["Ca", "4i", 0.2955, 0, 0.707], ["Ca", "4i", 0.4738, 0, 0.2102], ["Ag", "2a", 0, 0, 0], ["Sn", "4i", 0.3141, 0, 0.2936]], "relaxed_in": "r²SCAN", "starting_structure": "a calculated one from the Alexandria database"}, "values": {"unscreened_plasma_energy_of_free_electrons_eV": 2.28, "least_unscreened_plasma_energy_over_polarisations_eV": 1.88, "polarisation_of_plasmon_and_onset": "in the direction in which the crystal conducts best", "lowest_plasmon_eV": 10.69, "interband_onset_eV": null, "reflectance_percent": {"450 nm": 48, "550 nm": 47, "633 nm": 50, "650 nm": 49}, "permittivity_at_633_nm": {"ε1": -1.3, "ε2": 13}, "dip_in_reflectance": {"wavelength_nm": 480, "reflectance_percent": 45}, "interband_ε2": {"0.5 eV": 34, "0.75 eV": 30, "1 eV": 27, "1.25 eV": 22, "1.5 eV": 15, "2 eV": 13, "3 eV": 7.3, "5 eV": 3.8}, "plasmonic_quality_−ε1/ε2_at_633_nm": 0.1, "colour_CIELAB": {"L*": 75, "a*": 3, "b*": 1, "C*": 3}, "sunlight_absorbed_by_an_opaque_piece_percent": 48, "daylight_through_a_10_nm_film_percent": 38, "width_of_hyperbolic_range_eV": 0.0, "absorption_of_a_small_sphere_in_water_um2_per_um3": {"400 to 700 nm": 26, "700 to 1350 nm": 7.7}, "mean_interband_ε2_from_800_to_2500_nm": 26}, "ground_state": {"method": "r²SCAN", "program": "dft", "energy_above_hull_meV_per_atom": 51, "magnetic_order": "none"}, "notes_on_the_results": {"notes": ["The free electrons' plasma energy is 2.28 eV (2.8 along c, 2.1 along b and 1.9 perpendicular to the bc plane). The plasmon is given for light polarised in the direction in which the crystal conducts best. That polarisation's ε₁ first rises through zero at 0.58 eV, but with an ε₂ of 20 that is too damped to count as a plasmon. The lowest zero that is sharp, or has little loss, is the plasmon at 10.69 eV.", "For light polarised in the direction in which the crystal conducts best, the ε₂ of the transitions between bands is already over 1 at 0.3 eV, the lowest energy that is looked at, so no onset is given. A clear window, in which it stays under 1 just above the plasmon, is looked for only where the plasmon lies under 5 eV.", "At 633 nm, by axis, ε is −4.8 + 12i nearly perpendicular to the bc plane, −1.6 + 15i at 7° from c and 2.5 + 13i along b. Depending on the polarisation, the reflectance runs from 44 to 55%, a contrast of 11 points.", "The absorption of a small sphere of it in water has no strong, clear peak between 0.5 and 5 eV, but rises to 88 μm² per μm³ by 5 eV. The sphere's plasmon needs ε₁ near −3.5 and a small ε₂.", "From 1.08 eV to 2.25 eV, ε₁ is negative for one polarisation and positive for another, and that is the widest of several such stretches. But to count as hyperbolic it has to be larger in size than ε₂ in both, and no such range is 0.05 eV wide. Within that stretch it comes nearest at 1.60 eV, where ε is −6.0 + 15i nearly perpendicular to the bc plane and 3.9 + 12i along b."]}, "run_times": {"this_property": ["r²SCAN single point with independent-particle optics (11 atoms, 200 k-points, 100-point k-mesh for the optics, 202 bands, k·p interpolation between the k-points): 68 s on 16 vCPUs (AMD EPYC)."]}}